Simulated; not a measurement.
{"formula": "Lu15YO24", "space_group": "C2", "property": "refractive index and optical absorption", "method": {"name": "r²SCAN by independent particles, moved to HSE06's gap, without excitons, local fields, phonons or spin–orbit coupling", "program": "dft", "known_error": "In our tests on 54 crystals with direct gaps over 1.2 eV, it missed the refractive index measured below the gap by 3% on average, while Abbe numbers were about a quarter too high, and absorption near the edge was often only half the measured."}, "notes": ["r²SCAN puts lutetium's filled 4f level too high, so it may form the valence top here or mix into it, where a real crystal's doesn't.", "The remaining notes are on the crystal's structure and ground state.", "The gap in r²SCAN is typically 20 to 30% too narrow, by our tests."], "structure": {"cell": {"a": 14.66, "b": 10.375, "c": 10.372, "beta": 134.95}, "sites": [["Lu", "2a", 0, -0.0003, 0], ["Lu", "2a", 0, 0.5, 0], ["Lu", "2b", 0, 0.0663, 0.5], ["Lu", "4c", 0.0331, 0.2822, 0.7838], ["Lu", "4c", 0.0337, 0.7836, 0.2833], ["Lu", "4c", 0.2493, 0.0326, 0.0319], ["Lu", "4c", 0.2496, 0.0333, 0.5332], ["Lu", "4c", 0.2494, 0.2836, 0.2493], ["Lu", "4c", 0.2492, 0.7821, 0.2484], ["Y", "2b", 0, 0.5653, 0.5], ["O", "4c", 0.1083, 0.1531, 0.0111], ["O", "4c", 0.1082, 0.653, 0.2055], ["O", "4c", 0.1083, 0.9131, 0.511], ["O", "4c", 0.1104, 0.4108, 0.71], ["O", "4c", 0.1192, 0.8808, 0.9778], ["O", "4c", 0.1201, 0.1859, 0.4789], ["O", "4c", 0.1199, 0.381, 0.2618], ["O", "4c", 0.1214, 0.6862, 0.7648], ["O", "4c", 0.1522, 0.1404, 0.7821], ["O", "4c", 0.1522, 0.4247, 0.0227], ["O", "4c", 0.1531, 0.9247, 0.2829], ["O", "4c", 0.1549, 0.6437, 0.5235]], "relaxed_in": "r²SCAN", "starting_structure": "a guess, made by putting other elements into another crystal's structure, and relaxing or resizing it with learned potentials"}, "values": {"refractive_index_at_long_wavelengths": 1.93, "electronic_permittivity": 3.71, "refractive_index_at_589_nm": 1.96, "birefringence_at_long_wavelengths": 0.001, "birefringence_at_589_nm": 0.001, "abbe_number": 48, "onset_of_direct_absorption_at_1_per_μm_eV": 5.4, "onset_above_band_gap_eV": 0.05, "onset_of_direct_absorption_at_10_per_μm_eV": 6.57, "direct_absorption_at_589_nm_per_μm": 0, "efficiency_of_an_ideal_solar_cell_0.5_μm_thick_by_direct_absorption_percent": 0.0}, "ground_state": {"method": "r²SCAN", "program": "dft", "energy_above_hull_meV_per_atom": 1, "magnetic_order": "none"}, "notes_on_the_results": {"notes": ["Every transition is moved up by 1.26 eV, which makes the least direct gap 5.35 eV, as in HSE06. That is also its band gap.", "The transition across r²SCAN's least direct gap, at Γ, is allowed: its Kane energy 2|p|²/m is 2.73 eV, as a mean over polarisations. That is summed over the 3 transitions within about 0.03 eV of the lowest.", "The polarisations' onsets lie close together: their spread, from where one reaches 1 per μm to where all do, is 0.03 eV.", "Up to 12 eV, the mean ε₂, smoothed, has a peak of 4.7 at 9.2 eV.", "The onsets share the error of HSE06's gap. In our tests on crystals other than halides to which it gave 4 to 6 eV, HSE06 missed 14 measured band gaps by 0.4 eV on average, nearly always too narrow, and 28 edges of absorption by as much, either way."]}, "run_times": {"this_property": ["HSE06 single point with band energies (40 atoms, 16 k-points, bands at 3 k-points): 93 s on 32 vCPUs (AMD EPYC).", "r²SCAN single point with independent-particle optics, 2 runs (40 atoms, 32 k-points): 78 s (1 k-point for the optics, 149 empty bands) and 42 min (199 empty bands) on 16 vCPUs (AMD EPYC).", "Together these used 12 vCPU-hours."]}}